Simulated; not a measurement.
{"formula": "Cd4As2Br3", "space_group": "Pa-3", "property": "relaxed structure and ground state", "method": {"name": "PBE+D3", "program": "dft", "in_general": "The crystal is relaxed with density functional theory in a plane-wave PAW code, using PBE+D3, with spin. That is PBE, a GGA functional, with the D3(BJ) correction for dispersion forces. DFT starts from a learned potential's guess (PET-MAD or PET-OMat) where that lies near the starting structure, and from the starting structure too where the guess goes far. A few collinear magnetic orders are tried wherever a moment survives, and the relaxation keeps the starting symmetry unless such an order lowers it. All this is at 0 K, for perfectly ordered crystals, without zero-point energy, spin–orbit coupling or a Hubbard U."}, "values": {"volume_Å3_per_atom": 28.1, "density_g_per_cm3": 5.51, "formation_energy_eV_per_atom": -0.456, "band_gap_eV": 1.05, "least_direct_gap_eV": 1.05, "magnetic_order": "none"}, "structure": {"cell": {"a": 12.648}, "sites": [["Cd", "8c", 0.2186, 0.2186, 0.2186], ["Cd", "24d", 0.0135, 0.7484, 0.4765], ["As", "8c", 0.1006, 0.1006, 0.1006], ["As", "8c", 0.4451, 0.4451, 0.4451], ["Br", "24d", 0.0669, 0.7402, 0.6906]], "relaxed_in": "PBE+D3", "starting_structure": "a measured one from the Crystallography Open Database", "before_relaxation": {"space_group": "Pa-3", "cell": {"a": 12.625}, "sites": [["Cd", "8c", 0.2197, 0.2197, 0.2197], ["Cd", "24d", 0.0124, 0.7491, 0.4737], ["As", "8c", 0.1024, 0.1024, 0.1024], ["As", "8c", 0.4452, 0.4452, 0.4452], ["Br", "24d", 0.0683, 0.738, 0.6875]]}}, "measured": ["Measured at 150 K: a = 12.625 Å (Kars et al., Acta Crystallographica E, 2014; COD 2239407). The relaxed volume is 0.6% larger. In the measured cell, the relaxed fractional coordinates put every atom within 0.06 Å of its measured place."], "notes_on_the_results": {"notes": ["Relaxed Cd₄As₂Br₃: space group Pa-3, 72 atoms in the primitive cell, 28.10 Å³ per atom, 5.51 g/cm³", "Neighbours: Cd1 has 1 As at 2.58 Å and 3 Br at 2.79 Å [CdAsBr₃, with angles of 88 and 127°]. Cd2 has 2 As at 2.55 and 2.57 Å and 2 Br at 2.79 and 3.01 Å [CdAs₂Br₂, with angles of 86 to 140°]. As1 has 4 Cd (3 at 2.55 and 1 at 2.58 Å). As2 has 1 As at 2.41 Å and 3 Cd at 2.57 Å. Br has 3 Cd (2 at 2.79 and 1 at 3.01 Å). The shortest Cd–Cd distance is 3.85 Å.", "Formation energy: −0.456 eV per atom, from hcp Cd (space group P6_3/mmc), grey As (space group R-3m) and solid Br₂ (space group Cmce).", "Magnetism: no moments survive from a start with parallel spins.", "Band gap (PBE+D3): 1.05 eV, direct, at Γ."]}, "run_times": {"this_calculation": ["The learned potential PET-MAD, first guess at the structure, which DFT may not use (72 atoms): 17 s on 4 vCPUs (AMD EPYC).", "PBE+D3 single point (72 atoms, 4 k-points, spin-polarised): 97 s on 4 vCPUs (Intel Xeon).", "PBE+D3 single point (72 atoms, 3×3×3 k-mesh): 17 s on 16 vCPUs (AMD EPYC).", "PBE+D3 relaxation (72 atoms, 4 k-points, 6 steps): 25 s on 16 vCPUs (AMD EPYC).", "PBE+D3 single point with band energies, 2 runs (72 atoms, 2×2×2 k-mesh): 30 s (bands at 2 k-points) and 36 s (bands at 6 k-points) on 16 vCPUs (Intel Xeon).", "s-dftd3, D3 dispersion energies at several volumes (72 atoms): 1 s on 4 vCPUs (AMD EPYC).", "Together these used 36 vCPU-minutes."]}}